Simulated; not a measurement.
{"formula": "YInS2", "space_group": "R3m", "property": "Seebeck coefficient against doping and temperature", "of": {"carriers": "holes"}, "method": {"name": "Boltzmann equation at a constant relaxation time, on r²SCAN's bands with spin–orbit coupling and without rVV10", "program": "The DFT code and BoltzTraP2 26.3.1", "known_error": "In our only tests with gaps over 1 eV in r²SCAN, on three oxides and TiCoSb, whose gaps reach 2.2 eV, it fell short of all 14 measured coefficients, typically by a third."}, "notes": ["Each mass is that of one parabolic band with as many holes and the same conductivity or Seebeck coefficient.", "The values without an axis are for grains of all orientations side by side.", "While one sign of carrier conducts, the coefficient depends on how the relaxation time changes with energy, and not on its length. The second set of values has scattering in proportion to the density of states, which in doped crystals missed measurements by more, nearly always falling short, and sometimes had the wrong sign.", "The highest power factor is sought among the dopings of 10¹⁷ to 10²¹ per cm³ that give the coefficient the carriers' own sign, and leave the Fermi level within 0.5 eV of the gap.", "Doping only moves the Fermi level in the static crystal's bands, which is crude at 10²¹ per cm³. Phonon drag and polarons are left out, and whether the crystal can be so doped or so heated isn't calculated."], "caution": "Some of these results are doubtful; see the notes after them.", "structure": {"cell": {"a": 3.946, "c": 22.658}, "sites": [["Y", "3a", 0, 0, 0], ["In", "3a", 0, 0, 0.1708], ["S", "3a", 0, 0, 0.3986], ["S", "3a", 0, 0, 0.5976]], "relaxed_in": "r²SCAN+rVV10", "starting_structure": "a calculated one from the Alexandria database"}, "values": {"net_doping_per_cm3": [1e+18, 1e+19, 1e+20, 1e+21], "seebeck_coefficient_microvolt_per_K": {"300 K": [374, 186, 56, null], "600 K": [465, 271, 106, null], "900 K": [514, 324, 147, null]}, "seebeck_coefficient_with_scattering_by_density_of_states_microvolt_per_K": {"300 K": [327, 144, 30, null], "600 K": [413, 220, 63, null], "900 K": [462, 268, 94, null]}, "seebeck_coefficient_by_axis_microvolt_per_K": {"a": {"300 K": [377, 190, 60, null], "600 K": [471, 277, 112, null], "900 K": [517, 333, 156, null]}, "c": {"300 K": [372, 184, 53, null], "600 K": [461, 266, 101, null], "900 K": [512, 318, 140, null]}}, "conductivity_over_relaxation_time_1e18_per_ohm_m_s": {"300 K": [0.08, 0.78, 6.9, null], "600 K": [0.074, 0.73, 6.6, null], "900 K": [0.07, 0.68, 6.3, null]}, "conductivity_over_relaxation_time_by_axis_1e18_per_ohm_m_s": {"a": {"300 K": [0.047, 0.46, 4.4, null], "600 K": [0.045, 0.45, 4.3, null], "900 K": [0.044, 0.43, 4.1, null]}, "c": {"300 K": [0.15, 1.4, 12, null], "600 K": [0.13, 1.3, 11, null], "900 K": [0.12, 1.2, 11, null]}}, "undoped_seebeck_coefficient_microvolt_per_K": {"600 K": 337, "900 K": 267}, "undoped_seebeck_coefficient_with_scattering_by_density_of_states_microvolt_per_K": {"600 K": 898, "900 K": 617}, "undoped_seebeck_coefficient_by_axis_microvolt_per_K": {"a": {"600 K": -9, "900 K": 19}, "c": {"600 K": 706, "900 K": 544}}, "undoped_conductivity_over_relaxation_time_1e18_per_ohm_m_s": {"600 K": 0.00013, "900 K": 0.0094}, "undoped_conductivity_over_relaxation_time_by_axis_1e18_per_ohm_m_s": {"a": {"600 K": 0.0001, "900 K": 0.0074}, "c": {"600 K": 0.00019, "900 K": 0.013}}, "undoped_carriers_of_each_sign_per_cm3": {"600 K": 1200000000000000.0, "900 K": 9.9e+16}, "fermi_level_below_the_valence_band_top_eV": {"300 K": [-0.05, 0.03, 0.18, null], "600 K": [-0.15, -0.02, 0.17, null], "900 K": [-0.28, -0.09, 0.14, null]}, "conductivity_mass_in_electron_masses": {"300 K": [0.35, 0.36, 0.41, null], "600 K": [0.38, 0.38, 0.43, null], "900 K": [0.41, 0.41, 0.45, null]}, "seebeck_mass_in_electron_masses": {"300 K": [0.39, 0.39, 0.41, null], "600 K": [0.4, 0.4, 0.42, null], "900 K": [0.41, 0.41, 0.43, null]}, "highest_power_factor_over_relaxation_time_1e10_W_per_m_K2_s": {"300 K": 2.9, "600 K": 7.7, "900 K": 14}, "doping_at_that_power_factor_per_cm3": {"300 K": 2e+19, "600 K": 6e+19, "900 K": 1e+20}, "seebeck_coefficient_at_that_power_factor_microvolt_per_K": {"300 K": 137, "600 K": 138, "900 K": 140}, "gap_of_these_bands_eV": 1.12}, "ground_state": {"method": "r²SCAN+rVV10", "program": "dft", "energy_above_hull_meV_per_atom": 84, "magnetic_order": "none"}, "notes_on_the_results": {"notes": ["The bands have a gap of 1.12 eV, against a gap of 1.13 eV without spin–orbit coupling.", "Within 0.3 eV of their top, the valence bands have maxima at the zone-boundary point k = (0, 0, 1.5) (one valley). Here k is in the reciprocal axes of the conventional cell. Valleys with a barrier of under 15 meV between them count as one. Where two bands cross, the interpolation can make the crossing look like a valley.", "The sums count the calculated bands' states within 1.2 eV of the band edges, with BoltzTraP2's limit on the Fermi function's argument (fd._FD_XMAX) set to 60. For the second set, our script finds the mean squared velocity at each energy in bins of 0.005 meV, on up to eight randomly shifted k-meshes.", "BoltzTraP2 interpolated the bands from 280 k-points that symmetry leaves distinct, and misses further points near the edges by about 1 meV. As a check, the sums were repeated with those further points in the interpolation, with other random shifts. That changes the given tables of Seebeck coefficients and conductivities by 1% or less, with a coefficient's size taken as at least 86 μV/K and at most 500.", "The undoped values hang on the gap, and the coefficient above all on the assumption that electrons and holes have the same relaxation time. At 600 and 900 K they hold only for a perfect crystal, since a real one's defects can outnumber so few carriers. At 300 K so few carriers cross the gap that they aren't given.", "A null Seebeck coefficient at one doping is where the Fermi level would lie over 0.5 eV beyond the gap, which wasn't calculated.", "The remaining notes are on the crystal's structure and ground state.", "Another structure of this formula, one built by analogy with a form of TlYS₂, in space group R-3m, lies 19 meV per atom below the crystal.", "At its size, the gap in r²SCAN+rVV10 is typically 20 to 40% too narrow, by our tests, and can be under half the real one."]}, "run_times": {"this_property": ["r²SCAN single point, 2 runs (4 atoms): 5 s (100 k-points) and 8 s (400 k-points) on 4 vCPUs (AMD EPYC).", "r²SCAN single point with band energies, 2 runs (4 atoms, 100 k-points): 6 s (bands at 21 k-points) and 8 s (bands at 80 k-points) on 4 vCPUs (AMD EPYC).", "r²SCAN+SOC single point with band energies, 2 runs (4 atoms, 100 k-points): 13 s (bands at 3 k-points) and 18 s (bands at 50 k-points) on 4 vCPUs (Intel Xeon).", "r²SCAN+SOC single point with band energies, 2 runs (4 atoms, 100 k-points): 9 s (bands at 104 k-points) and 14 s (bands at 163 k-points) on 16 vCPUs (Intel Xeon).", "BoltzTraP2, band interpolation and Boltzmann transport, 2 runs (4 atoms, 6 bands): 31 s (280 irreducible k-points) and 31 s (320 irreducible k-points) on 4 vCPUs (AMD EPYC).", "BoltzTraP2, band interpolation and search for valleys (4 atoms, 6 bands, 280 irreducible k-points): 11 s on 4 vCPUs (AMD EPYC).", "Together these used 15 vCPU-minutes."]}}